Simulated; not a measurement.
{"formula": "RbScInTe3", "space_group": "P2_1/m", "property": "orbital make-up of the electronic states", "method": {"name": "r²SCAN+rVV10, with Löwdin's projections of the states", "program": "our DFT code", "known_error": "In our tests on 61 crystals, our DFT code and VASP agreed within 0.05 eV on a centre and 1 point on a share nine times in ten, but another choice of orbitals often changes a share by 10 to 60% of itself, and typically moves a centre by 0.1 eV, or by 0.3 for an early metal's d and 0.7 for a metal's p."}, "notes": ["Our DFT code projects the states on free atoms' orbitals, made orthogonal by Löwdin's method, and our own script averages over energy, so counts and shares are approximate.", "A shell's centre is the mean energy of the middle 80% of its filled states, over all its element's atoms, and its marks are the means around their 10% and 90% points. Its count includes its share of the bonds, so a formally empty shell has one too.", "Energies are from the Fermi level, and states are counted down to −17 eV. A shell may have gaps between its marks, so its centre is a mean and needn't be a level. Weight in a distant band can pull a mark far out, and the centre too.", "Densities of states are of both spins, and are converged to about 5%, except beside narrow peaks and in dips. Those at the Fermi level are averaged over about 0.1 eV, so beside a steep edge they take in its tail.", "The empty d shell of Rb isn't projected on, though those of Ca, Sr and Ba are. So the other atoms' figures take in part of that weight, and can read up to about a fifth higher than they would beside one of those three.", "The rest of the states lies in shells that aren't named, such as most elements' outer s, or in no orbital, as between the atoms. Most metals' empty p shells aren't projected on, so their neighbours' counts and shares take in part of that weight.", "The d shell of Sc is wide enough to take in part of the neighbours' states, so its weight in the filled states and at the Fermi level can be too high.", "These states are calculated without spin–orbit coupling, which would split In 5p, Rb 4p and Te 5p."], "structure": {"cell": {"a": 9.318, "b": 4.167, "c": 11.36, "beta": 109.07}, "sites": [["Rb", "2e", 0.2193, 0.25, 0.2759], ["Sc", "2e", 0.6346, 0.25, 0.152], ["In", "2e", 0.1227, 0.25, 0.5725], ["Te", "2e", 0.1311, 0.25, 0.8234], ["Te", "2e", 0.5945, 0.25, 0.8877], ["Te", "2e", 0.6547, 0.25, 0.4192]], "relaxed_in": "r²SCAN+rVV10", "starting_structure": "a calculated one from the Alexandria database"}, "values": {"filled_shells": {"Rb 4p": {"electrons_per_atom": 6.0, "centre_eV": -11.53, "lower_mark_eV": -11.7, "upper_mark_eV": -11.1}, "Sc 3d": {"electrons_per_atom": 1.7, "centre_eV": -2.02, "lower_mark_eV": null, "upper_mark_eV": -1.0}, "In 5s": {"electrons_per_atom": 1.2, "centre_eV": -5.07, "lower_mark_eV": -9.1, "upper_mark_eV": -1.0}, "In 5p": {"electrons_per_atom": 1.8, "centre_eV": null, "lower_mark_eV": null, "upper_mark_eV": -0.8}, "Te 5s": {"electrons_per_atom": 1.8, "centre_eV": -10.56, "lower_mark_eV": -11.4, "upper_mark_eV": -8.5}, "Te 5p": {"electrons_per_atom": 4.6, "centre_eV": -2.04, "lower_mark_eV": -3.7, "upper_mark_eV": -0.7}}, "states_at_the_fermi_level_per_eV_per_atom": 0.34, "mean_states_per_eV_per_atom_in_ranges_from_the_fermi_level": {"−1.5 to 0 eV": 0.6, "−0.3 to 0 eV": 0.42, "0 to 0.3 eV": 0.2, "0 to 1.5 eV": 0.098}, "shares_at_the_fermi_level_percent": {"Te 5p": 74, "In 5p": 9, "In 5s": 8, "Sc 3d": 4, "Te 5s": 1, "the rest": 3}, "states_at_the_fermi_level_per_eV_per_atom_of_its_element": {"Sc 3d": 0.083, "In 5s": 0.17, "In 5p": 0.19, "Te 5s": 0.004, "Te 5p": 0.5}}, "ground_state": {"method": "r²SCAN+rVV10", "program": "our DFT code", "energy_above_hull_meV_per_atom": 60, "magnetic_order": "none"}, "notes_on_the_results": {"notes": ["Part of In 5p lies far down, among the s bands, which pull its lower mark down to −10.8 eV, and can pull its centre too, which comes out at −3.81 eV, so neither is given as a value.", "Part of Sc 3d lies far down, among the s bands, which pull its lower mark down to −6.7 eV, so that isn't given as a value.", "Within 1.5 eV of the Fermi level the density of states, per eV and atom and averaged over about 0.1 eV, is highest (1.50) at the lower end of that range. Within 1.5 eV of the Fermi level it is lowest (0.047) at +0.95 eV.", "The remaining notes are on the crystal's structure and ground state.", "Spin–orbit coupling takes the ground state's density of states at the Fermi level from 0.34 to 0.25 per eV per atom."]}, "run_times": {"this_property": ["Our DFT code, r²SCAN+rVV10 single point with density of states (12 atoms, 144 k-points, 768-point k-mesh for the density of states): 1.8 min on 16 vCPUs (Intel Xeon)."]}}